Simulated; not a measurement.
{"formula": "C7H14N4OS", "space_group": "P-1", "property": "orbital make-up of the electronic states", "method": {"name": "r²SCAN+rVV10, with Löwdin's projections of the states", "program": "our DFT code", "known_error": "In our tests on 61 crystals, our DFT code and VASP agreed within 0.05 eV on a centre and 1 point on a share nine times in ten, but another choice of orbitals often changes a share by 10 to 60% of itself, and typically moves a centre by 0.1 eV, or by 0.3 for an early metal's d and 0.7 for a metal's p."}, "notes": ["Our DFT code projects the states on free atoms' orbitals, made orthogonal by Löwdin's method, and our own script averages over energy, so counts and shares are approximate.", "A shell's centre is the mean energy of the middle 80% of its filled states, over all its element's atoms, and its marks are the means around their 10% and 90% points. Its count includes its share of the bonds, so a formally empty shell has one too.", "Energies are from the valence-band top, and states are counted down to −12 eV. A shell may have gaps between its marks, so its centre is a mean and needn't be a level. Weight in a distant band can pull a mark far out, and the centre too.", "The shares of the highest filled and the lowest empty state are means over any states that are degenerate with them. Those within 0.3 eV can differ, since a flatter band nearby can outweigh that state.", "The rest of the states lies in shells that aren't named, such as most elements' outer s, or in no orbital, as between the atoms.", "The remaining notes are on the crystal's structure and ground state.", "In a crystal of molecules, the gap in r²SCAN+rVV10 was typically 35 to 45% narrower than by G₀W₀ in our tests."], "caution": "Some of these results are doubtful; see the notes after them.", "values": {"filled_shells": {"C 2p": {"electrons_per_atom": 2.8, "centre_eV": -5.24, "lower_mark_eV": -8.5, "upper_mark_eV": -2.6}, "H 1s": {"electrons_per_atom": 0.6, "centre_eV": -5.61, "lower_mark_eV": -10.2, "upper_mark_eV": -3.0}, "O 2p": {"electrons_per_atom": 4.5, "centre_eV": -4.93, "lower_mark_eV": -9.0, "upper_mark_eV": -1.0}, "N 2p": {"electrons_per_atom": 3.4, "centre_eV": -5.34, "lower_mark_eV": -10.2, "upper_mark_eV": -0.8}, "S 3p": {"electrons_per_atom": 4.4, "centre_eV": -1.15, "lower_mark_eV": -4.7, "upper_mark_eV": 0.0}}, "shares_within_0.3_eV_of_the_valence_band_top_percent": {"S 3p": 57, "N 2p": 24, "C 2p": 9, "O 2p": 6, "H 1s": 1, "the rest": 2}, "shares_within_0.3_eV_of_the_conduction_band_bottom_percent": {"N 2p": 45, "C 2p": 36, "S 3p": 6, "O 2p": 5, "H 1s": 4, "the rest": 3}, "shares_of_the_highest_filled_state_percent": {"S 3p": 84, "N 2p": 8, "C 2p": 4, "O 2p": 2, "the rest": 2}, "shares_of_the_lowest_empty_state_percent": {"N 2p": 45, "C 2p": 38, "H 1s": 5, "O 2p": 5, "S 3p": 4, "the rest": 4}}, "structure": {"cell": {"a": 5.701, "b": 8.753, "c": 10.597, "alpha": 71.57, "beta": 75.76, "gamma": 85.81}, "sites": [["C", "2i", 0.0376, 0.2324, 0.2229], ["C", "2i", 0.0898, 0.7878, 0.0829], ["C", "2i", 0.1264, 0.284, 0.3243], ["C", "2i", 0.2643, 0.8563, 0.1383], ["C", "2i", 0.2896, 0.8776, 0.3604], ["C", "2i", 0.3398, 0.3881, 0.2789], ["C", "2i", 0.4364, 0.4369, 0.379], ["H", "2i", 0.0045, 0.7841, 0.331], ["H", "2i", 0.048, 0.8858, 0.7308], ["H", "2i", 0.0624, 0.6585, 0.1334], ["H", "2i", 0.0862, 0.1533, 0.9036], ["H", "2i", 0.0946, 0.6819, 0.819], ["H", "2i", 0.1652, 0.8073, 0.974], ["H", "2i", 0.1873, 0.2246, 0.1389], ["H", "2i", 0.2645, 0.8825, 0.5547], ["H", "2i", 0.2926, 0.9853, 0.0851], ["H", "2i", 0.3355, 0.541, 0.3999], ["H", "2i", 0.3478, 0.437, 0.9955], ["H", "2i", 0.4118, 0.3399, 0.4755], ["H", "2i", 0.3738, 0.5283, 0.6619], ["H", "2i", 0.4414, 0.799, 0.1223], ["O", "2i", 0.3737, 0.4632, 0.8947], ["N", "2i", 0.0241, 0.2477, 0.4535], ["N", "2i", 0.1726, 0.8313, 0.2841], ["N", "2i", 0.1788, 0.8432, 0.4964], ["N", "2i", 0.4269, 0.4364, 0.1483], ["S", "2i", 0.4411, 0.0274, 0.7008]], "relaxed_in": "r²SCAN+rVV10", "starting_structure": "a measured one from the Crystallography Open Database"}, "ground_state": {"method": "r²SCAN+rVV10", "program": "our DFT code", "energy_above_hull_meV_per_atom": 237, "magnetic_order": "none"}, "notes_on_the_results": {"notes": ["What a shell has below the lowest energy that is counted, as in the 2s bands of N, O and F, is left out, so its count can be short. That limit may run through a band here, so the marks and centres of H 1s and N 2p may depend on it."]}, "run_times": {"this_property": ["Our DFT code, r²SCAN+rVV10 single point with density of states (54 atoms, 45 k-points, 420-point k-mesh for the density of states): 1.7 min on 16 vCPUs (AMD EPYC)."]}}